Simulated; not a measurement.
{"formula": "Y4PtAsTe2", "space_group": "P2/m", "property": "plasma frequency and Fermi velocity", "method": {"name": "r²SCAN+rVV10", "program": "The DFT code and BoltzTraP2 26.3.1", "known_error": "In our tests on 28 metals, its plasma frequencies missed the measured ones by 13% in the median and were mostly too high, most of all in the magnets Fe and FeSn, at 1.7 and 2.6 times the measured."}, "notes": ["BoltzTraP2 interpolated the bands from 1921 irreducible k-points. The sums over the Fermi surface are at 300 K, without spin–orbit coupling. The plasma frequency is Drude's, unscreened. All electrons are taken to have one mean free path λ, which isn't calculated. Correlations that make electrons heavier are left out."], "structure": {"cell": {"a": 7.34, "b": 4.16, "c": 7.459, "beta": 109.2}, "sites": [["Y", "2m", 0.2586, 0, 0.78], ["Y", "2n", 0.2291, 0.5, 0.2108], ["Pt", "1a", 0, 0, 0], ["As", "1e", 0.5, 0.5, 0], ["Te", "1f", 0, 0.5, 0.5], ["Te", "1g", 0.5, 0, 0.5]], "relaxed_in": "r²SCAN+rVV10", "starting_structure": "a calculated one from the Alexandria database"}, "values": {"plasma_frequency_eV": 2.65, "rms_fermi_velocity_1e5_m_per_s": 3.56, "resistivity_times_mean_free_path_1e-16_ohm_m2": 26.3, "lowest_plasma_frequency_eV": 2.28, "highest_plasma_frequency_eV": 2.97, "resistivity_times_mean_free_path_along_best_axis_1e-16_ohm_m2": 21.5, "resistivity_times_mean_free_path_along_worst_axis_1e-16_ohm_m2": 34.0}, "ground_state": {"method": "r²SCAN+rVV10", "program": "dft", "energy_above_hull_meV_per_atom": 64, "magnetic_order": "none"}, "notes_on_the_results": {"notes": ["The plasma frequency is 2.97 eV at 2° from [101], 2.67 along b and 2.28 along [10−1], with a root mean square of 2.65. On their own k-mesh, these sums have 0.57 states per eV and atom at the Fermi level.", "The resistivity times λ is 21.5 × 10⁻¹⁶ Ω m² at 3° from [101], 26.3 along b and 34.0 at 2° from [10−1], with a harmonic mean of 26.3."]}, "run_times": {"this_property": ["r²SCAN+rVV10 single point with band energies, 7 runs (8 atoms, 240 k-points): from 11 s (bands at 104 k-points) to 42 s (bands at 1,921 k-points) on 16 vCPUs (AMD EPYC), summing to 2.2 min.", "BoltzTraP2, band interpolation and Boltzmann transport, 4 runs (8 atoms, 3 bands): from 2 s (104 irreducible k-points) to 20 s (1,921 irreducible k-points) on 4 vCPUs (AMD EPYC), summing to 29 s.", "Together these used 37 vCPU-minutes."]}}